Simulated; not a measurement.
{"title": "Later ligand exchange, on β-Si₃N₄(0001) with 6.0 NH₂ and 6.0 NH per nm²: first ZnEt₂ binds at N–H and loses Et as C₂H₆; and in this step the grafted group loses Et as C₂H₆ to another N–H", "sort": "later ligand exchange", "process": "Steps of this sort occur in a precursor's half-cycle of atomic layer deposition. These molecules and this surface are one of many combinations that were calculated for comparison, and need not be a working process.", "equation": "N–H* + N–ZnEt* → (N)₂Zn* + C₂H₆", "notation": "A star marks what is bound to the surface. The atoms before a grafted atom count the surface's hydrogens that its ligands have taken, and it may be bonded to more. Et is ethyl.", "surface": "β-Si₃N₄(0001) with 6.0 NH₂ and 6.0 NH per nm², carrying the product of N–H* + ZnEt₂ → N–ZnEt* + C₂H₆. Its Zn atom is bonded to one N and one NH₂ of the face's own", "molecules": ["ZnEt₂, diethylzinc (DEZ)", "C₂H₆, ethane"], "series": [{"series": "on several surfaces: first ZnEt₂ binds at X–H and loses Et as C₂H₆; and in this step the grafted group loses Et as C₂H₆ to another X–H", "what_changes": "the surface", "here": "β-Si₃N₄(0001) with 6.0 NH₂ and 6.0 NH per nm²"}, {"series": "on β-Si₃N₄(0001) with 6.0 NH₂ and 6.0 NH per nm²: ZnEt₂ loses one Et after another, the first as it arrives from the gas", "what_changes": "the number of ligands already lost", "here": 1}], "method": {"slab": "The slab was cut from the bulk crystal, with five atomic planes. Its lowest layers are held at the bulk's places, and their cut bonds are capped with H. Its top was annealed with the learned potential PET-MAD-S 1.6, and r²SCAN+rVV10 then chose among several forms. The cell has r²SCAN+rVV10's own lattice constants. The crystal's own narrow channels run straight through the slab, to its held back. For this record DFT relaxed all but the 60 held atoms of the slab's 166 (ZnSi₄₅C₂H₄₉N₆₉), in a periodic cell of 13.16 by 13.16 Å at 120° (1.50 nm²) that is 25 Å high. Any DFT that went into making the slab beforehand, as for its lattice constants, was done in our DFT code, another plane-wave PAW code.", "dft": "Plane-wave PAW DFT in VASP 6.6.1, with a cutoff of 500 eV, the Γ point alone, Gaussian smearing of 0.01 eV and a dipole correction. Each gas is one molecule in a box, at the same cutoff. The PAW datasets are VASP's C_GW_new, H_GW, N_GW_new, Si and Zn_GW, whose projectors are applied in real space on slabs. Structures were converged on r²SCAN+rVV10's own forces, to 0.03 eV/Å unless a doubt says otherwise, by our optimiser, in which a learned potential only chooses the next point. Each energy is then a single point from a fresh start, with its total moment held at a whole number. Where a closed shell on a slab had orbitals that polarise easily, or a narrow gap, a start with opposed moments was tried too, and a triplet if that won, if the gap was narrow or, in r²SCAN+rVV10, if one atom had filled and empty levels close together. A molecule with a small gap was tried at other total moments. Other methods began from r²SCAN+rVV10's moments, and on a slab kept an open shell's total. The lowest state is given, and that search can miss a lower one. The values in HSE06-D3(BJ), rev-vdW-DF2 and RPBE are such single points on r²SCAN+rVV10's structures, and not those methods' own minima or saddles. RPBE has no dispersion term, so can put a state that dispersion binds, as it does a large adsorbed molecule, far too high. Short launches in RPBE start each run, seed its spins, and print the charges of r²SCAN+rVV10's orbitals, which they then hold still. Their energies and forces, of which VASP can warn, aren't used.", "search": "Paths were searched with the potential PET-MAD (PET-MAD-S 1.6, learned from r²SCAN without spin), with D3(BJ) added. From 6 choices of reacting atoms it relaxed 217 poses with the bonds half made, tried to climb from 32 of them to saddles, and drove the bonds from 20 other starts, and found 46 paths, repeats included. The choices were of these sorts: at an NH₂ bonded to one Si and one Zn, with that group's own hydrogen; at an NH₂ bonded to one Si, with that group's own hydrogen; at an NH bonded to two Si, with that group's own hydrogen; at an NH₂ bonded to one Si and one Zn, with the proton of a neighbour, an NH bonded to two Si; at an NH bonded to two Si, with the proton of a neighbour, an NH₂ bonded to one Si. A second learned potential made 169 further searches for saddles. The path that is given began as the second potential's proposal. 10 of the lowest paths were then tried in DFT. The record gives one that runs downhill from the gas if there is one, and otherwise the lowest, preferring those without side reactions. Each saddle has a negative curvature in DFT, and was followed down on both sides. A lower path, or another reaction altogether, may exist.", "zero_point_terms": "They are harmonic, from the vibrations of 16 atoms at and around the reacting bonds, with all the others held. Each is for r²SCAN+rVV10's own states, and needn't suit a method whose value is between others. DFT's are from central differences of 0.03 Å, which soften the turning of an X–H, so that a free H₂'s or HF's reads up to about 200i cm⁻¹. "}, "known_errors": ["This sort of step missed our check against measurements. Against 4 measured apparent activation energies, of silanes with silica's OH and of water with Al–CH₃, with zero-point terms added, r²SCAN+rVV10 was off by 0.27 eV on average (31% of their mean size), and too low in 2. On the same structures the error was 0.26 eV (30%) in HSE06-D3(BJ), 0.28 eV (33%) in rev-vdW-DF2, 0.48 eV (56%) in RPBE. Of 5 differences over 0.3 eV between those cases, r²SCAN+rVV10 had the right sign in 3, and was off by 0.45 eV (55%) on average. One reference was measured in supercritical CO₂, and one is our slope through two measured rates. No barrier of a metal precursor, or on a nitride, was checked. As a rough test of energies, one molecule's ligand exchanges in r²SCAN+rVV10 released this share of a whole cycle's measured heat, which includes the film's condensation: 72% for Al₂O₃. These checks, and any counts of repeated searches, are from calculations in our DFT code, another code. On our DFT code's structures for 81 cases, VASP's barriers and energies differed from that code's by a mean 0.016 eV in r²SCAN+rVV10 (1.4% of their mean size), by 0.009 eV or less in HSE06-D3(BJ) and RPBE (under 1%), and by 0.031 eV in rev-vdW-DF2 (3%). In the 38 quickest of 64 cases that were repeated whole, r²SCAN+rVV10's values differed by a median 0.013 eV (1%). But three of those searches ended with another path or site, and had values up to fourfold, or 1.5 eV, apart.", "In 97 random steps of this kind, searched with one potential, a second search with twice the tries found a path more than 0.1 eV lower, or one with no barrier, in 16, where barriers averaged 0.9 eV. Three slower ones hadn't ended, and neither search can find a mechanism that wasn't among its routes.", "In our DFT code, a finer k-mesh moved barriers and reaction energies by under 0.01 eV on average (under 1%), and by 0.17 eV at most.", "Energies are electronic ones, extrapolated to no smearing, with no zero-point, thermal or entropy terms and no spin–orbit coupling. They hold for this slab and coverage, and the slab's size wasn't varied for this case."], "doubts": ["Some of these results are doubtful; see the notes after them."], "reacting_bonds": {"site_and_mechanism": "at an NH₂ bonded to one Si, with that group's own hydrogen", "bonds_to_form": ["H144–C161", "Zn159–N143"], "bonds_to_break": ["N143–H144", "Zn159–C161"]}, "outcome": "One saddle was found on the path.", "values": [{"quantity": "barrier", "definition": "The energy of the saddle less that of the surface before the step. The path itself starts 0.08 eV above the latter, and no barrier between those two was calculated.", "eV": {"r²SCAN+rVV10": 1.78, "HSE06-D3(BJ)": 1.83, "rev-vdW-DF2": 1.68, "RPBE": 1.57}, "agreement": "The slab's 3 methods with dispersion span 0.15 eV, or 8% of r²SCAN+rVV10's value.", "zero_point_term_to_add_eV": {"r²SCAN+rVV10": -0.14}}, {"quantity": "reverse barrier", "definition": "The energy of the saddle less that of the path's end.", "eV": {"r²SCAN+rVV10": 1.22, "HSE06-D3(BJ)": 1.25, "rev-vdW-DF2": 1.26, "RPBE": 1.39}, "agreement": "The slab's 3 methods with dispersion span 0.04 eV, or 3% of r²SCAN+rVV10's value.", "zero_point_term_to_add_eV": {"r²SCAN+rVV10": -0.12}}, {"quantity": "reaction energy", "definition": "The energy of the products apart less that of the surface before the step. It's negative where the step releases energy. The surface after was relaxed from this path's end, and may not be in its lowest form.", "eV": {"r²SCAN+rVV10": 0.78, "HSE06-D3(BJ)": 0.8, "rev-vdW-DF2": 0.57, "RPBE": 0.03}, "agreement": "The slab's 3 methods with dispersion agree on the sign, and span 0.23 eV, or 29% of r²SCAN+rVV10's value.", "zero_point_term_to_add_eV": {"r²SCAN+rVV10": -0.03}}, {"quantity": "reaction energy before anything leaves", "definition": "The energy of the path's end less that of the surface before the step.", "eV": {"r²SCAN+rVV10": 0.56, "HSE06-D3(BJ)": 0.58, "rev-vdW-DF2": 0.42, "RPBE": 0.18}, "agreement": "The slab's 3 methods with dispersion agree on the sign, and span 0.16 eV, or 29% of r²SCAN+rVV10's value. RPBE, without dispersion, has the same sign as r²SCAN+rVV10.", "zero_point_term_to_add_eV": {"r²SCAN+rVV10": -0.02}}, {"quantity": "desorption energy of what leaves", "definition": "The energy of the products apart less that of the path's end. It includes the surface's relaxation afterwards, and no barrier to it was searched for.", "eV": {"r²SCAN+rVV10": 0.22, "HSE06-D3(BJ)": 0.21, "rev-vdW-DF2": 0.16, "RPBE": -0.15}, "agreement": "The slab's 3 methods with dispersion agree on the sign, and span 0.06 eV, or 27% of r²SCAN+rVV10's value. RPBE, without dispersion, has the opposite sign to r²SCAN+rVV10.", "zero_point_term_to_add_eV": {"r²SCAN+rVV10": -0.01}}], "rate_constants": {"about": "log₁₀ of rates in s⁻¹ over one saddle at one site, by harmonic transition-state theory. Each takes its method's energies, and r²SCAN+rVV10's quantum vibrations of the atoms that the zero-point terms cover, with those under 50 cm⁻¹ raised to that. The spread is that of the methods with dispersion. It isn't the whole error, since tunnelling, other paths, anharmonic motion and the other atoms' entropy are left out. None is given where a barrier is too low for the theory, or from a molecule that the method binds by under 3kT. They haven't been checked against measurements, and aren't rates of growth or etching.", "tables": [{"of": "From the surface before the step over the saddle.", "rates": [{"celsius": 100, "log10_per_second": {"r²SCAN+rVV10": -9.4, "HSE06-D3(BJ)": -10.1, "rev-vdW-DF2": -8.0, "RPBE": -6.6}, "spread_in_decades": 2.1}, {"celsius": 200, "log10_per_second": {"r²SCAN+rVV10": -4.7, "HSE06-D3(BJ)": -5.2, "rev-vdW-DF2": -3.5, "RPBE": -2.4}, "spread_in_decades": 1.7}, {"celsius": 300, "log10_per_second": {"r²SCAN+rVV10": -1.6, "HSE06-D3(BJ)": -2.0, "rev-vdW-DF2": -0.7, "RPBE": 0.3}, "spread_in_decades": 1.3}, {"celsius": 400, "log10_per_second": {"r²SCAN+rVV10": 0.6, "HSE06-D3(BJ)": 0.2, "rev-vdW-DF2": 1.4, "RPBE": 2.2}, "spread_in_decades": 1.2}]}, {"of": "Backwards from the path's end over the saddle. The molecule can desorb instead, so this doesn't rank gases by how readily they react.", "rates": [{"celsius": 100, "log10_per_second": {"r²SCAN+rVV10": -3.8, "HSE06-D3(BJ)": -4.1, "rev-vdW-DF2": -4.3, "RPBE": null}, "spread_in_decades": 0.5}, {"celsius": 200, "log10_per_second": {"r²SCAN+rVV10": -0.6, "HSE06-D3(BJ)": -0.9, "rev-vdW-DF2": -1.0, "RPBE": null}, "spread_in_decades": 0.4}, {"celsius": 300, "log10_per_second": {"r²SCAN+rVV10": 1.4, "HSE06-D3(BJ)": 1.2, "rev-vdW-DF2": 1.1, "RPBE": null}, "spread_in_decades": 0.3}, {"celsius": 400, "log10_per_second": {"r²SCAN+rVV10": 2.8, "HSE06-D3(BJ)": 2.6, "rev-vdW-DF2": null, "RPBE": null}}]}]}, "notes": ["A separate search over sites and conformers found no product of this equation alone that lies more than 0.05 eV below this path's.", "HSE06-D3(BJ)'s exact exchange is on VASP's coarser grid (PRECFOCK = Fast). "], "states": {"about": "All of these are r²SCAN+rVV10's, unless a key names another method. An atom's number is its place in the cell, and a bonded neighbour is any atom within about 1.3 times the sum of the covalent radii, which at a saddle can be a mere contact. Energies count from the surface before the step, with any arriving gas far away. An imaginary wavenumber is from DFT's curvature along a direction that the optimiser's model gave, so its size is roughly a lower limit. Stiff vibrations are the harmonic ones above 1300 cm⁻¹, of the atoms around the reacting bonds alone. A slab's gap and edges are those of the whole thin slab at its k-points, surface states and underside included, so they aren't the material's own. Where a molecule has no bound empty level, its LUMO is a state of its box. The dipole is the whole cell's, and is positive where its positive end is on top. Bader's charges are from VASP's smooth valence density, in basins that critic2 found, and in tests lay up to 0.23 e from those of our DFT code (about 6% of Si's, and 10% of H's). ", "in_order": [{"state": "the surface before the step", "is": "a minimum", "energy_eV": 0.0, "lengths_Å": {"H144–C161": 3.07, "Zn159–N143": 2.69, "N143–H144": 1.01, "Zn159–C161": 1.96}, "bonded_neighbours_Å": {"N143": "H144 1.01, H149 1.01, Si90 1.72", "H144": "N143 1.01", "Zn159": "N97 1.94, N151 2.20, C161 1.96", "C161": "H166 1.10, H165 1.10, C160 1.53, Zn159 1.96"}, "bader_charges_e": {"N143": -1.64, "H144": 0.42, "Zn159": 0.97, "C161": -0.26}, "gap_eV": {"r²SCAN+rVV10": 3.7, "HSE06-D3(BJ)": 4.22}, "band_edges_from_the_vacuum_eV": {"r²SCAN+rVV10": {"highest_filled": -4.45, "lowest_empty": -0.74}, "HSE06-D3(BJ)": {"highest_filled": -5.04, "lowest_empty": -0.83}}, "dipole_e_Å": 0.58}, {"state": "the path's start", "is": "a minimum", "energy_eV": 0.08, "lengths_Å": {"H144–C161": 2.87, "Zn159–N143": 2.69, "N143–H144": 1.01, "Zn159–C161": 1.97}}, {"state": "the saddle", "is": "a saddle", "energy_eV": 1.78, "lengths_Å": {"H144–C161": 1.4, "Zn159–N143": 2.19, "N143–H144": 1.38, "Zn159–C161": 2.24}, "angles_deg": {"N143–H144–C161": 164, "Zn159–C161–H144": 53, "H144–N143–Zn159": 55, "C161–Zn159–N143": 77}, "imaginary_wavenumber_per_cm": 1443, "bonded_neighbours_Å": {"N143": "H149 1.02, Si90 1.75, Zn159 2.19", "H144": "C161 1.40, Zn159 1.79", "Zn159": "H144 1.79, N97 1.89, N151 2.17, N143 2.19, C161 2.24", "C161": "H166 1.10, H165 1.10, H144 1.40, C160 1.53, Zn159 2.24"}, "bader_charges_e": {"N143": -1.67, "H144": 0.34, "Zn159": 1.13, "C161": -0.3}, "gap_eV": {"r²SCAN+rVV10": 3.29, "HSE06-D3(BJ)": 3.9}, "dipole_e_Å": 0.74}, {"state": "the path's end", "is": "a minimum", "energy_eV": 0.56, "lengths_Å": {"H144–C161": 1.09, "Zn159–N143": 1.92, "N143–H144": 2.8, "Zn159–C161": 3.2}, "bonded_neighbours_Å": {"N143": "H149 1.02, Si90 1.75, Zn159 1.92", "H144": "C161 1.09", "Zn159": "N97 1.89, N143 1.92, N151 2.18", "C161": "H166 1.09, H144 1.09, H165 1.10, C160 1.52"}, "bader_charges_e": {"N143": -1.69, "H144": 0.01, "Zn159": 1.11, "C161": 0.04}, "gap_eV": {"r²SCAN+rVV10": 3.12, "HSE06-D3(BJ)": 3.78}, "dipole_e_Å": 0.88}, {"state": "the surface after the step", "is": "a minimum", "lengths_Å": {"Zn159–N143": 1.91}, "stiff_vibrations_per_cm": [1513, 3338, 3477, 3500], "bonded_neighbours_Å": {"N143": "H149 1.01, Si90 1.75, Zn159 1.91", "Zn159": "N97 1.89, N143 1.91, N151 2.18"}, "bader_charges_e": {"N143": -1.7, "Zn159": 1.1}, "gap_eV": {"r²SCAN+rVV10": 3.02, "HSE06-D3(BJ)": 3.7}, "band_edges_from_the_vacuum_eV": {"r²SCAN+rVV10": {"highest_filled": -4.13, "lowest_empty": -1.11}, "HSE06-D3(BJ)": {"highest_filled": -4.72, "lowest_empty": -1.02}}, "dipole_e_Å": 0.85}, {"state": "the leaving gas", "is": "a molecule of C₂H₆", "lengths_Å": {"H144–C161": 1.09}, "bonded_neighbours_Å": {"H144": "C161 1.09", "C161": "H166 1.09, H165 1.09, H144 1.09, C160 1.52"}, "bader_charges_e": {"H144": -0.01, "C161": 0.1}, "homo_lumo_gap_eV": {"r²SCAN+rVV10": 8.33, "HSE06-D3(BJ)": 8.75}}]}, "structures": {"about": "Positions in Å of the reacting groups and the atoms that hold them, with the vacuum along +z. The slab is periodic in its plane, so two bonded atoms may be printed a cell apart. The minima and saddles are r²SCAN+rVV10's.", "the path's start": "Si90 -2.70 7.80 13.00; N97 -0.17 10.02 12.99; N143 -2.25 8.62 14.46; H144 -1.28 8.54 14.72; H149 -2.83 8.37 15.26; N151 0.14 12.80 14.40; Zn159 -0.71 10.82 14.67; C160 -2.52 11.17 16.96; C161 -1.11 10.70 16.59; H162 -3.29 10.59 16.43; H163 -2.73 11.09 18.03; H164 -2.68 12.22 16.68; H165 -0.38 11.30 17.15; H166 -0.98 9.67 16.94", "the saddle": "Si90 -2.66 7.91 13.06; N97 -0.09 9.95 12.87; N143 -2.28 8.91 14.45; H144 -1.29 9.11 15.38; H149 -3.10 8.89 15.06; N151 0.02 12.56 14.41; Zn159 -0.88 10.59 14.46; C160 -1.55 9.78 17.55; C161 -0.52 9.61 16.44; H162 -2.31 8.99 17.50; H163 -1.11 9.75 18.56; H164 -2.08 10.74 17.46; H165 0.24 10.40 16.50; H166 0.06 8.68 16.56", "the path's end": "Si90 -2.64 7.95 13.08; N97 -0.07 9.96 12.81; N143 -2.25 9.01 14.41; H144 -0.16 9.08 16.27; H149 -2.92 8.89 15.17; N151 -0.04 12.43 14.40; Zn159 -1.10 10.54 14.27; C160 -1.25 10.06 17.87; C161 0.04 9.70 17.15; H162 -1.79 9.16 18.18; H163 -1.06 10.67 18.76; H164 -1.93 10.63 17.22; H165 0.58 10.59 16.82; H166 0.72 9.14 17.80"}, "notes_on_the_results": {"doubts": ["Another proposed path, which might be lower, came to nothing in DFT. It reacted in another way first.", "The step draws N151 and N143, which are to hold Zn159, from 4.9 to 4.1 Å apart. Its energies include any strain of that, and may be far lower at a closer pair."]}, "run_times": ["search for the lowest product with the learned potential PET-MAD and D3(BJ), 2 runs (166 to 174 atoms): 602 to 1,141 s each on 16 vCPUs (AMD EPYC).", "first guesses at the step's saddles with the learned potential PET-MAD and D3(BJ), 2 runs (166 to 174 atoms): 697 to 954 s each on 16 vCPUs (AMD EPYC).", "relaxations with a learned potential, and not DFT, 2 runs (158 to 166 atoms): 9 to 45 s each on one shared H100.", "checks of the proposed structures with the learned potential PET-MAD and D3(BJ), 3 runs (166 to 174 atoms): 48 to 217 s each on 8 vCPUs (AMD EPYC, Intel Xeon).", "r²SCAN+rVV10 relaxation in VASP, with the learned potential PET-MAD choosing the steps, 11 runs (158 to 166 atoms): 456 to 832 s each on 32 vCPUs (AMD EPYC, Intel Xeon).", "r²SCAN+rVV10 single point in VASP, after a rough start in RPBE, 14 runs (158 to 166 atoms): 274 to 1,028 s each on 32 vCPUs (AMD EPYC, Intel Xeon).", "r²SCAN+rVV10 relaxation of a molecule in VASP, with the learned potential PET-MAD choosing the steps, 5 runs (8 to 15 atoms): 87 to 7,446 s each on 8 vCPUs (AMD EPYC, Intel Xeon).", "r²SCAN+rVV10 single point of a molecule in VASP, after a rough start in RPBE, 3 runs (8 to 15 atoms): 87 to 295 s each on 8 vCPUs (AMD EPYC, Intel Xeon).", "search for the step's paths with the learned potential PET-MAD and D3(BJ) (166 atoms): 3,893 s on 16 vCPUs (AMD EPYC).", "searches for saddles and their ends with a learned potential, and not DFT, 3 runs (166 atoms): 29 to 98 s each on one shared H100.", "turning groups about their bonds, with no energies: 4 s on 4 vCPUs (Intel Xeon).", "r²SCAN+rVV10 search for saddles and their ends in VASP, with the learned potential PET-MAD choosing the steps (166 atoms): 23,798 s on 32 vCPUs (Intel Xeon).", "rev-vdW-DF2 single point of a molecule in VASP, after a rough start in RPBE (8 atoms): 29 s on 8 vCPUs (AMD EPYC).", "RPBE single point of a molecule in VASP, after a rough start in RPBE (8 atoms): 18 s on 8 vCPUs (AMD EPYC).", "HSE06-D3(BJ) single point of a molecule in VASP, after a rough start in RPBE (8 atoms): 34 s on 8 vCPUs (AMD EPYC).", "rev-vdW-DF2 single point in VASP, after a rough start in RPBE, 4 runs (158 to 166 atoms): 317 to 476 s each on 16 vCPUs (AMD EPYC).", "RPBE single point in VASP, after a rough start in RPBE, 4 runs (158 to 166 atoms): 277 to 297 s each on 16 vCPUs (AMD EPYC).", "HSE06-D3(BJ) single point in VASP, after a rough start in RPBE, 4 runs (158 to 166 atoms): 638 to 760 s each on 32 vCPUs (AMD EPYC).", "r²SCAN+rVV10 force constants by finite differences in VASP, 4 runs (158 to 166 atoms): 6,000 to 16,002 s each on 32 vCPUs (AMD EPYC, Intel Xeon).", "r²SCAN+rVV10 force constants by finite differences in VASP (8 atoms): 1,151 s on 8 vCPUs (AMD EPYC)."]}